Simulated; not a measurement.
{"formula": "Nb4MoMn5", "space_group": "P4/mmm", "property": "orbital make-up of the electronic states", "method": {"name": "r²SCAN, with Löwdin's projections of the states", "program": "our DFT code", "known_error": "In our tests on 61 crystals, our DFT code and VASP agreed within 0.05 eV on a centre and 1 point on a share nine times in ten, but another choice of orbitals often changes a share by 10 to 60% of itself, and typically moves a centre by 0.1 eV, or by 0.3 for an early metal's d and 0.7 for a metal's p."}, "notes": ["Our DFT code projects the states on free atoms' orbitals, made orthogonal by Löwdin's method, and our own script averages over energy, so counts and shares are approximate.", "A shell's centre is the mean energy of the middle 80% of its filled states, over all its element's atoms, and its marks are the means around their 10% and 90% points. Its count includes its share of the bonds, so a formally empty shell has one too.", "Energies are from the Fermi level, and states are counted down to −12 eV, or −17 for Nb 4d and Mo 4d. A shell may have gaps between its marks, so its centre is a mean and needn't be a level. Weight in a distant band can pull a mark far out, and the centre too.", "Densities of states are of both spins, and are converged to about 5%, except beside narrow peaks and in dips. Those at the Fermi level are averaged over about 0.1 eV, so beside a steep edge they take in its tail.", "The rest of the states lies in shells that aren't named, such as most elements' outer s, or in no orbital, as between the atoms. Most metals' empty p shells aren't projected on, so their neighbours' counts and shares take in part of that weight.", "The remaining notes are on the crystal's structure and ground state.", "r²SCAN can give a metal moments that are too large, or that the real one lacks, and can choose the wrong order."], "values": {"filled_shells": {"Nb 4d": {"electrons_per_atom": 4.3, "centre_eV": -2.68, "lower_mark_eV": -4.3, "upper_mark_eV": -0.9}, "Mo 4d": {"electrons_per_atom": 5.3, "centre_eV": -2.63, "lower_mark_eV": -4.4, "upper_mark_eV": -0.6}, "Mn 3d": {"electrons_per_atom": 5.8, "centre_eV": -2.13, "lower_mark_eV": -3.8, "upper_mark_eV": -0.8}}, "states_at_the_fermi_level_per_eV_per_atom": 0.55, "mean_states_per_eV_per_atom_in_ranges_from_the_fermi_level": {"−1.5 to 0 eV": 1.06, "−0.3 to 0 eV": 0.63, "0 to 0.3 eV": 0.54, "0 to 1.5 eV": 1.16}, "shares_at_the_fermi_level_percent": {"Mn 3d": 41, "Nb 4d": 27, "Mo 4d": 17, "the rest": 16}, "states_at_the_fermi_level_per_eV_per_atom_of_its_element": {"Nb 4d": 0.37, "Mo 4d": 0.93, "Mn 3d": 0.45}}, "structure": {"cell": {"a": 3.048, "c": 15.62}, "sites": [["Nb", "2g", 0, 0, 0.2069], ["Nb", "2g", 0, 0, 0.4021], ["Mo", "1a", 0, 0, 0], ["Mn", "1d", 0.5, 0.5, 0.5], ["Mn", "2h", 0.5, 0.5, 0.097], ["Mn", "2h", 0.5, 0.5, 0.3042]], "relaxed_in": "r²SCAN", "starting_structure": "a calculated one from the Alexandria database"}, "ground_state": {"method": "r²SCAN", "program": "our DFT code", "energy_above_hull_meV_per_atom": 139, "magnetic_order": "ferrimagnetic"}, "notes_on_the_results": {"notes": ["Within 1.5 eV of the Fermi level the density of states, per eV and atom and averaged over about 0.1 eV, is highest (2.19) at +1.10 eV. Within 1.5 eV of the Fermi level it is lowest (0.53) at +0.10 eV."]}, "run_times": {"this_property": ["Our DFT code, r²SCAN single point with density of states (10 atoms, 432 k-points, 2,420-point k-mesh for the density of states, spin-polarised): 46 s on 16 vCPUs (AMD EPYC)."]}}